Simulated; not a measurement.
{"formula": "Ca4AuSn8", "space_group": "Pmm2", "property": "orbital make-up of the electronic states", "method": {"name": "r²SCAN, with Löwdin's projections of the states", "program": "our DFT code", "known_error": "In our tests on 61 crystals, our DFT code and VASP agreed within 0.05 eV on a centre and 1 point on a share nine times in ten, but another choice of orbitals often changes a share by 10 to 60% of itself, and typically moves a centre by 0.1 eV, or by 0.3 for an early metal's d and 0.7 for a metal's p."}, "notes": ["Our DFT code projects the states on free atoms' orbitals, made orthogonal by Löwdin's method, and our own script averages over energy, so counts and shares are approximate.", "A shell's centre is the mean energy of the middle 80% of its filled states, over all its element's atoms, and its marks are the means around their 10% and 90% points. Its count includes its share of the bonds, so a formally empty shell has one too.", "Energies are from the Fermi level, and states are counted down to −12 eV, or −17 for Sn 5s and Sn 5p. A shell may have gaps between its marks, so its centre is a mean and needn't be a level. Weight in a distant band can pull a mark far out, and the centre too.", "Densities of states are of both spins, and are converged to about 5%, except beside narrow peaks and in dips. Those at the Fermi level are averaged over about 0.1 eV, so beside a steep edge they take in its tail.", "The rest of the states lies in shells that aren't named, such as most elements' outer s, or in no orbital, as between the atoms. Most metals' empty p shells aren't projected on, so their neighbours' counts and shares take in part of that weight.", "The empty d shell of Ca is projected on for the shares, and not for the counts.", "The d shell of Ca is wide enough to take in part of the neighbours' states, so its weight at the Fermi level can be too high.", "These states are calculated without spin–orbit coupling, which would split Au 5d and Sn 5p.", "The remaining notes are on the crystal's structure and ground state.", "r²SCAN puts grey tin, the reference for Sn, about 0.1 eV per atom too far below white tin, the metal (against the real difference in Mehl et al., arXiv:2010.07168). So a metal's formation energy can be about 0.1 eV too high for each Sn atom, as our fit to measured intermetallics also finds, with a wide scatter. That changes its energy above the hull only where elemental Sn is a competing phase."], "values": {"filled_shells": {"Au 5d": {"electrons_per_atom": 9.7, "centre_eV": -5.05, "lower_mark_eV": -6.1, "upper_mark_eV": -3.8}, "Sn 5s": {"electrons_per_atom": 1.6, "centre_eV": -6.99, "lower_mark_eV": -9.4, "upper_mark_eV": -2.5}, "Sn 5p": {"electrons_per_atom": 3.0, "centre_eV": -2.37, "lower_mark_eV": -6.6, "upper_mark_eV": -0.5}}, "states_at_the_fermi_level_per_eV_per_atom": 0.45, "mean_states_per_eV_per_atom_in_ranges_from_the_fermi_level": {"−1.5 to 0 eV": 0.56, "−0.3 to 0 eV": 0.48, "0 to 0.3 eV": 0.49, "0 to 1.5 eV": 0.38}, "shares_at_the_fermi_level_percent": {"Sn 5p": 61, "Ca 3d": 26, "Sn 5s": 6, "Au 5d": 1, "the rest": 5}, "states_at_the_fermi_level_per_eV_per_atom_of_its_element": {"Ca 3d": 0.38, "Au 5d": 0.085, "Sn 5s": 0.046, "Sn 5p": 0.44}}, "structure": {"cell": {"a": 4.437, "b": 4.564, "c": 17.742}, "sites": [["Ca", "1a", 0, 0, 0], ["Ca", "1b", 0, 0.5, 0.4781], ["Ca", "1c", 0.5, 0, 0.1926], ["Ca", "1d", 0.5, 0.5, 0.6916], ["Au", "1a", 0, 0, 0.7575], ["Sn", "1a", 0, 0, 0.3332], ["Sn", "1a", 0, 0, 0.6082], ["Sn", "1b", 0, 0.5, 0.1578], ["Sn", "1b", 0, 0.5, 0.8551], ["Sn", "1c", 0.5, 0, 0.5005], ["Sn", "1c", 0.5, 0, 0.8569], ["Sn", "1d", 0.5, 0.5, 0.0506], ["Sn", "1d", 0.5, 0.5, 0.3389]], "relaxed_in": "r²SCAN", "starting_structure": "a calculated one from the Alexandria database"}, "ground_state": {"method": "r²SCAN", "program": "our DFT code", "energy_above_hull_meV_per_atom": 117, "magnetic_order": "none"}, "notes_on_the_results": {"notes": ["Within 1.5 eV of the Fermi level the density of states, per eV and atom and averaged over about 0.1 eV, is highest (0.65) at the lower end of that range. Within 1.5 eV of the Fermi level it is lowest (0.26) at +1.25 eV."]}, "run_times": {"this_property": ["Our DFT code, r²SCAN single point with density of states, 2 runs (13 atoms, 192 k-points, 900-point k-mesh for the density of states): 2.4 to 3.4 min each on 16 vCPUs (Intel Xeon).", "Of these, the runs added for the analysis of the shells (methods run: r²SCAN) used 39 vCPU-minutes.", "Of these, the runs added for the analysis of the Fermi level (methods run: r²SCAN) used 54 vCPU-minutes.", "A calculation may also rest on runs that weren't added for it."]}}